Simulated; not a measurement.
{"series": "Exchange of hydroxide, oxide or water for C₂H₅NO₂, to give Ta(V) with 1 × acetohydroxamate, at a net charge of q", "what_changes": "the net charge q, by protons", "about": "These values are gathered from the members' own records, and the series may have further members that aren't given here. A pair of members is compared in the methods that have both. The methods disagree on it if two put it in opposite orders, each by more than any stated margin, and it's otherwise too close to tell if one is within that margin. Signs are counted likewise. A percentage is null where the mean size is within the margin. Agreement between methods doesn't show that they're right.", "quantities": [{"quantity": "log₁₀ K of exchange, with 12 outer waters", "methods_and_checks": ["Single points in def2-TZVPD and SMD water, with any CCSD(T) in a local approximation (DLPNO) and near its basis limit, on B3LYP-D4's structures and vibrations of the lowest forms that a learned potential proposed, at 25 °C. Any CCSD(T) has ωB97M-V's outer waters. All methods share their arrangements, which scatter by about 6 kJ/mol a solute, so small differences between members may be chance. We found too few measured constants of this sort to check it. As a rough guide, this is the check of our binding constants. Against 553 binding constants that were measured, or follow from measured constants, ωB97M-V's values with 12 outer waters were 2.5 powers of ten off on average (50% of their mean size), with a mean error of +1.8.", "The local approximation can err more for a metal's oxo ions than for other species. On seven such reactions it was within 0.04 eV of canonical CCSD(T) for four, and off by 1.0, 2.2 and 2.3 powers of ten for the rest, the last being for HMnO₄'s pKa with no outer waters, which it puts at −2.0 against the canonical −4.3 (about 50% off)."], "members": [{"member": "q = 0", "note": "[TaO(OH)₃(H₂O)₂] + C₂H₅NO₂ ⇌ [Ta(C₂H₄NO₂)(OH)₄] + 2 H₂O.", "ωB97M-V": 6.4, "PBE0-D3(BJ)": 7.3, "r²SCAN-D4": 7.8}, {"member": "q = −1", "note": "[TaO(OH)₄(H₂O)]⁻ + C₂H₅NO₂ ⇌ [TaO(C₂H₄NO₂)(OH)₃]⁻ + 2 H₂O.", "PBE0-D3(BJ)": 8.1, "r²SCAN-D4": 7.0, "CCSD(T)": 7.5}]}, {"quantity": "log₁₀ K of exchange, with no outer waters", "methods_and_checks": ["Single points in def2-TZVPD and SMD water, with any CCSD(T) in a local approximation (DLPNO) and near its basis limit, on B3LYP-D4's structures and vibrations of the lowest forms that a learned potential proposed, at 25 °C. Each species' form was chosen by ωB97M-V, allowing for outer waters, and so needn't be its lowest without them, or in another method. We found too few measured constants of this sort to check it. As a rough guide, this is the check of our binding constants. Against 553 binding constants that were measured, or follow from measured constants, ωB97M-V's values with no outer waters were 9.3 powers of ten off on average (185% of their mean size), with a mean error of +9.3.", "The local approximation can err more for a metal's oxo ions than for other species. On seven such reactions it was within 0.04 eV of canonical CCSD(T) for four, and off by 1.0, 2.2 and 2.3 powers of ten for the rest, the last being for HMnO₄'s pKa with no outer waters, which it puts at −2.0 against the canonical −4.3 (about 50% off)."], "members": [{"member": "q = 0", "note": "[TaO(OH)₃(H₂O)₂] + C₂H₅NO₂ ⇌ [Ta(C₂H₄NO₂)(OH)₄] + 2 H₂O.", "ωB97M-V": 9.5, "PBE0-D3(BJ)": 9.7, "r²SCAN-D4": 9.8, "LC-ωPBE-D3(BJ)": 10.4}, {"member": "q = −1", "note": "[TaO(OH)₄(H₂O)]⁻ + C₂H₅NO₂ ⇌ [TaO(C₂H₄NO₂)(OH)₃]⁻ + 2 H₂O.", "ωB97M-V": 8.4, "PBE0-D3(BJ)": 8.6, "r²SCAN-D4": 8.5, "LC-ωPBE-D3(BJ)": 8.9, "CCSD(T)": 9.7}]}, {"quantity": "the product's shortest bond from the centre to that ligand, in Å", "methods_and_checks": ["B3LYP-D4 in C-PCM water, with no outer waters. Each species' form was chosen by ωB97M-V, allowing for outer waters, and so needn't be its lowest without them, or in another method."], "members": [{"member": "q = 0", "note": "In [Ta(C₂H₄NO₂)(OH)₄].", "B3LYP-D4": 2.127}, {"member": "q = −1", "note": "In [TaO(C₂H₄NO₂)(OH)₃]⁻.", "B3LYP-D4": 2.118}]}]}